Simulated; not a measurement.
{"formula": "Mn3Ga", "space_group": "P6_3/mmc", "property": "electric field gradients and quadrupole couplings", "method": {"name": "r²SCAN", "program": "dft", "known_error": "In our tests on 74 crystals, none a known magnet or with a U, 83 quadrupole couplings lay typically 10% from the measured ones, but small ones can be far off, and in four salts with nearly degenerate d orbitals Fe's Mössbauer splittings were mostly 1.6 to 3 times too large."}, "notes": ["The gradients are for atoms at rest. Vzz is the tensor's principal value of largest size. A coupling is the size of eQVzz/h, for the isotope's tabulated quadrupole moment Q (Stone, IAEA, INDC(NDS)-0833, 2021).", "The remaining notes are on the crystal's structure and ground state.", "r²SCAN can give a metal moments that are too large, or that the real one lacks, and can choose the wrong order.", "r²SCAN's large moments on Mn made several metals' volumes over 5% too large in our tests."], "caution": "Some of these results are doubtful; see the notes after them.", "values": {"sites": {"Mn": {"Vzz_1e21_V_per_m2": -1.47, "asymmetry": 0.31, "isotope": "55Mn", "quadrupole_coupling_size_MHz": 11.8, "highest_NQR_line_MHz": 3.46}, "Ga": {"Vzz_1e21_V_per_m2": -0.9, "asymmetry": 0.81, "Vzz_axis": "along c", "isotope": "69Ga", "quadrupole_coupling_size_MHz": 3.74, "highest_NQR_line_MHz": 2.06}}}, "structure": {"cell": {"a": 5.526, "c": 4.394}, "sites": [["Mn", "6h", 0.8334, 0.6668, 0.25], ["Ga", "2c", "1/3", "2/3", 0.25]], "relaxed_in": "r²SCAN", "starting_structure": "a calculated one from the Materials Project"}, "ground_state": {"method": "r²SCAN", "program": "dft", "energy_above_hull_meV_per_atom": 0, "magnetic_order": "ferrimagnetic"}, "notes_on_the_results": {"notes": ["By Löwdin's projections, Ga's p orbital along the axis of Vzz holds 1.08 electrons, and the two across it 1.05 each on average. These counts move charge from anions to cations, so they compare only between sites with like neighbours, and to about 0.03 electron. So small an imbalance says little about the gradient.", "At Mn, a coarser mesh of k-points may change the gradient by up to a quarter, or by 0.04 × 10²¹ V/m² where it is small.", "The gradients are those of the magnetic state, whose order, uneven filling of the orbitals or slight distortion can give a site a gradient or an asymmetry that the structure's symmetry forbids. Where it makes a site's atoms differ, the largest is given. Vzz runs from −1.47 to −0.90 at Mn. An NQR line leaves out the hyperfine field of that order, which would split it.", "Where the asymmetry is near 1, Vzz's sign and axis say little.", "The remaining notes are on the crystal's structure and ground state.", "A non-collinear magnetic order, of which none was calculated, is likely to be lower.", "In its magnetic order, a distortion strains the crystal by up to 2.4% and shifts atoms by up to 0.09 Å, which is averaged out in the structure that is given."]}, "run_times": {"this_property": ["r²SCAN single point with electric field gradients, 2 runs (8 atoms, spin-polarised): 64 s (3,744 k-points) and 64 s (1,728 k-points) on 16 vCPUs.", "r²SCAN single point (8 atoms, 1,100 k-points, spin-polarised): 26 s on 16 vCPUs (AMD EPYC).", "Together these used 41 vCPU-minutes."]}}